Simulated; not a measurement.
{"formula": "Sc6Ag5In", "space_group": "Cmmm", "property": "orbital make-up of the electronic states", "method": {"name": "r²SCAN, with Löwdin's projections of the states", "program": "our DFT code", "known_error": "In our tests on 61 crystals, our DFT code and VASP agreed within 0.05 eV on a centre and 1 point on a share nine times in ten, but another choice of orbitals often changes a share by 10 to 60% of itself, and typically moves a centre by 0.1 eV, or by 0.3 for an early metal's d and 0.7 for a metal's p."}, "notes": ["Our DFT code projects the states on free atoms' orbitals, made orthogonal by Löwdin's method, and our own script averages over energy, so counts and shares are approximate.", "A shell's centre is the mean energy of the middle 80% of its filled states, over all its element's atoms, and its marks are the means around their 10% and 90% points. Its count includes its share of the bonds, so a formally empty shell has one too.", "Energies are from the Fermi level, and states are counted down to −12 eV, or −17 for Sc 3d, In 5s and In 5p. A shell may have gaps between its marks, so its centre is a mean and needn't be a level. Weight in a distant band can pull a mark far out, and the centre too.", "Densities of states are of both spins, and are converged to about 5%, except beside narrow peaks and in dips. Those at the Fermi level are averaged over about 0.1 eV, so beside a steep edge they take in its tail.", "The rest of the states lies in shells that aren't named, such as most elements' outer s, or in no orbital, as between the atoms. Most metals' empty p shells aren't projected on, so their neighbours' counts and shares take in part of that weight.", "The d shell of Sc is wide enough to take in part of the neighbours' states, so its weight in the filled states and at the Fermi level can be too high.", "These states are calculated without spin–orbit coupling, which would split In 5p."], "structure": {"cell": {"a": 4.841, "b": 14.541, "c": 6.945}, "sites": [["Sc", "4k", 0, 0, 0.2405], ["Sc", "8n", 0, 0.33, 0.246], ["Ag", "2b", 0.5, 0, 0], ["Ag", "4i", 0, 0.1659, 0], ["Ag", "4j", 0, 0.1627, 0.5], ["In", "2c", 0.5, 0, 0.5]], "relaxed_in": "r²SCAN", "starting_structure": "a calculated one from the Alexandria database"}, "values": {"filled_shells": {"Sc 3d": {"electrons_per_atom": 1.8, "centre_eV": -1.75, "lower_mark_eV": -5.3, "upper_mark_eV": -0.2}, "Ag 4d": {"electrons_per_atom": 9.7, "centre_eV": -5.31, "lower_mark_eV": -5.8, "upper_mark_eV": -4.7}, "In 5s": {"electrons_per_atom": 1.3, "centre_eV": -6.02, "lower_mark_eV": -7.4, "upper_mark_eV": -2.9}, "In 5p": {"electrons_per_atom": 3.1, "centre_eV": -2.22, "lower_mark_eV": -5.1, "upper_mark_eV": -0.5}}, "states_at_the_fermi_level_per_eV_per_atom": 0.66, "mean_states_per_eV_per_atom_in_ranges_from_the_fermi_level": {"−1.5 to 0 eV": 0.61, "−0.3 to 0 eV": 0.6, "0 to 0.3 eV": 0.81, "0 to 1.5 eV": 1.13}, "shares_at_the_fermi_level_percent": {"Sc 3d": 68, "In 5p": 5, "Ag 4d": 4, "the rest": 22}, "states_at_the_fermi_level_per_eV_per_atom_of_its_element": {"Sc 3d": 0.91, "Ag 4d": 0.065, "In 5s": 0.021, "In 5p": 0.38}}, "ground_state": {"method": "r²SCAN", "program": "our DFT code", "energy_above_hull_meV_per_atom": 8, "magnetic_order": "none"}, "notes_on_the_results": {"notes": ["Within 1.5 eV of the Fermi level the density of states, per eV and atom and averaged over about 0.1 eV, is highest (1.93) at +0.45 eV. It stays above half of that from +0.23 to +0.62 eV. Within 1.5 eV of the Fermi level it is lowest (0.29) at +0.75 eV."]}, "run_times": {"this_property": ["Our DFT code, r²SCAN single point with density of states (12 atoms, 320 k-points, 1,960-point k-mesh for the density of states): 55 s on 16 vCPUs (AMD EPYC)."]}}